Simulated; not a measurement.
{"property": "core-level binding energies and their shifts (XPS)", "surface": "Ru(0001), with a full layer of H in fcc hollows", "species": "SiH3(NMe2) ((dimethylamino)silane), adsorbed whole. Its Si is bonded to 3 Ru of the surface; 2 of its H are each bonded to 1 Ru of the surface. Within the slab 3 Ru–H bonds formed.", "structure_from": "r²SCAN+rVV10 in our DFT code relaxed it, after a search with a learned potential. It's the lowest structure found in which the adsorbate stays whole, and its reactions, which may lead lower, weren't searched for. In that functional it lies at -0.68 eV from the clean slab and the free adsorbate.", "series": ["Core levels after adsorption of the dimethylaminosilanes on Ru(0001), with a full layer of H in fcc hollows, changing the number of amino groups", "Core levels after adsorption of the monoaminosilanes on Ru(0001), with a full layer of H in fcc hollows, changing the amino group", "Core levels after adsorption of SiH3(NMe2) on Ru(0001), changing how the surface is ended"], "slab": "The slab was cut from the bulk crystal, with 4 atomic layers. The lowest 2 are held at the bulk's places. Here its cell has 64 Ru, 25 H, Si, 2 C and N in all, on 1.01 nm², which makes 0.99 of the added species per nm².", "definition": "A binding energy is the energy that takes one electron out of that atom's core shell, with the other electrons relaxed and the nuclei held, as in the main line of an X-ray photoelectron spectrum (XPS). It counts from the Fermi level. For a shift from a gas, the clean face's work function is added. A shift is this line less the other, so that a positive one is a higher binding energy. Its initial-state part is the change in the depth of the shell's Kohn–Sham level without a hole, and its final-state part is the rest, which is negative where the hole is better screened. Satellites, multiplets and vibrations are left out.", "method": "Plane-wave PAW DFT in VASP 6.6.1, in r²SCAN, RPBE and PBEsol, all on that one structure, with a cutoff of 450 eV, real-space projectors, Gaussian smearing of 0.15 eV, a shifted 3×3 mesh, and the Coulomb kernel cut off across the vacuum. The PAW files are Ru, H, Si_GW, C and N_GW. Each energy is the difference of two self-consistent total energies, with and without the hole (ΔSCF). The hole is spherical and has no spin, and the rest of the core is frozen. The runs have no spin. The electron goes to the Fermi level. Our own classical correction, for a charge and its mirror image with the calculated dipole, takes out the repulsion of the hole's periodic images. Charges are Bader's, from critic2, and count the hole's own. They're only a rough guide to a shift, since a hole makes its atom's basin swell, and the border between two atoms of one element moves easily. So a species' gain of Bader electrons overstates what the hole draws from the slab, most of all where its atom is bonded to the surface. A bond here is a distance within about 0.4 Å of the sum of two covalent radii. For H that is 0.3 Å, but one of the species' that bridges to the surface stays bonded until it's about a fifth further off than in the free molecule.", "scale": "The calculation gives only differences, so each functional is made to match one measured line of each element, which no shift depends on: Si 2p3/2 at 107.1 eV in SiH4 gas (our estimate from the 107.3 eV that Ozaki et al., 2016 give for Si 2p, which we take for the doublet's centre); N 1s at 405.52 eV in NH3 gas (as given by Jana and Herbert, 2023); C 1s at 290.84 eV in CH4 gas (as given by Wang and Chong, 2025); Ru 3d5/2 at 280 eV from the Fermi level in ruthenium (as given by the X-Ray Data Booklet).", "known_errors": "Our lab check was on faces of metals, clean and with atoms or small molecules. r²SCAN missed 19 measured shifts of the substrate's own top atoms by 0.07 eV on average, or 20% of their mean size (RPBE by 0.06 eV and PBEsol by 0.06 eV), and by 0.1 at most, and had the right sign in 15 of the 15 of 0.2 eV or more. It missed 34 binding energies by 0.20 eV on average, or 0.05% (RPBE by 0.26 eV and PBEsol by 0.27 eV), and by 0.7 at most. In a change of those from one species or surface to another it missed by 0.29 eV, or 23% of the changes' mean size. That met our own marks. It had no case like this one, with such a species on this sort of substrate, so these values' errors may be larger. On the molecules by which we chose the PAW files, r²SCAN's shifts differed on average from those of all-electron PySCF, whose whole core relaxes, by 0.18 eV for Si (7%; 6 molecules; 0.11 eV in the final-state part alone), 0.04 eV for N (1%; 8 molecules; 0.02 eV in the final-state part alone), 0.05 eV for C (1%; 10 molecules; 0.03 eV in the final-state part alone) and 0.34 eV for Ru (5%; 3 molecules; 0.07 eV in the final-state part alone). In tests on Al, Cu or Ru, a line moved by 0.02 eV on average and 0.07 at most with the holes twice as far apart, at the same coverage (6 holes, in PBEsol); by 0.01 eV on average and 0.02 at most with a finer k-mesh (6 holes, in PBEsol); by 0.04 eV on average and 0.14 at most with a cutoff of 600 eV and exact projectors (6 holes, in r²SCAN). At the top of a tall species the holes' distance moved one by 0.11 eV. No thicker slab of a metal was tested. No shift of a surface species from a free molecule was checked against measurements, and such a one also has the error of the face's vacuum level. The lines are for this coverage, and include the field of the species in the other cells. In three PBEsol tests outside metals, a quarter of the coverage moved a line by 0.14 to 0.37 eV, or 14 to 27% of the species' change to the vacuum level. A line also depends on its structure: bonds 0.02 Å shorter moved one molecule's Hf 4f by 0.22 eV.", "substrate": {"about": "Its own lines are of a hole in a supercell of 96 atoms of the bulk crystal, at the slab's calculated lattice. The scales' crystals have lattices of their own, so even a pure metal's line can differ a little from the one that sets its scale.", "binding_energy_eV": {"Ru 3d5/2": {"r²SCAN": 279.99, "RPBE": 280.0, "PBEsol": 279.99}}, "clean_face's_work_function_eV": {"r²SCAN": 5.0, "RPBE": 4.84, "PBEsol": 5.03}, "work_function_with_the_species_in_r²SCAN_eV": 4.05}, "lines": [{"line": "Si 2p3/2", "atom": "Si1", "which_is": "Si in SiH3(NMe2), bonded to 3 H and N, and to 3 Ru of the surface", "atoms_like_it_with_itself": 1, "bond_lengths_ang": {"H": [1.49, 1.73, 1.73], "N": [1.76], "surface Ru": [2.37, 2.38, 2.86]}, "height_over_the_clean_face's_outermost_heavy_atom_ang": 2.2, "binding_energy_eV": {"r²SCAN": 100.47, "RPBE": 100.46, "PBEsol": 100.46}, "shifts": [{"from": "free SiH3(NMe2)'s Si bonded to 3 H and N", "eV": {"r²SCAN": -1.24, "RPBE": -1.36, "PBEsol": -1.19}, "initial-state_part_in_r²SCAN_eV": 1.83, "final-state_part_in_r²SCAN_eV": -3.07}], "in_r²SCAN": {"bader_charge_without_and_with_the_hole_e": [2.31, 1.29], "species'_gain_of_bader_electrons_with_the_hole": 1.1, "correction_for_the_hole's_images_already_included_eV": -0.01}}, {"line": "N 1s", "atom": "N2", "which_is": "N in SiH3(NMe2), bonded to 2 C and Si", "atoms_like_it_with_itself": 1, "bond_lengths_ang": {"C": [1.46, 1.46], "Si": [1.76]}, "height_over_the_clean_face's_outermost_heavy_atom_ang": 2.7, "binding_energy_eV": {"r²SCAN": 398.52, "RPBE": 398.56, "PBEsol": 398.72}, "shifts": [{"from": "free SiH3(NMe2)'s N bonded to 2 C and Si", "eV": {"r²SCAN": -0.81, "RPBE": -0.91, "PBEsol": -0.76}, "initial-state_part_in_r²SCAN_eV": 1.97, "final-state_part_in_r²SCAN_eV": -2.78}], "in_r²SCAN": {"bader_charge_without_and_with_the_hole_e": [-1.47, -1.32], "species'_gain_of_bader_electrons_with_the_hole": 0.62, "correction_for_the_hole's_images_already_included_eV": -0.06}}, {"line": "C 1s", "atom": "C3", "which_is": "C in SiH3(NMe2), bonded to 3 H and N", "atoms_like_it_with_itself": 2, "bond_lengths_ang": {"H": [1.09, 1.09, 1.1], "N": [1.46]}, "height_over_the_clean_face's_outermost_heavy_atom_ang": 3.4, "binding_energy_eV": {"r²SCAN": 285.64, "RPBE": 285.63, "PBEsol": 285.6}, "shifts": [{"from": "free SiH3(NMe2)'s C bonded to 3 H and N", "eV": {"r²SCAN": -0.91, "RPBE": -1.01, "PBEsol": -0.9}, "initial-state_part_in_r²SCAN_eV": 1.16, "final-state_part_in_r²SCAN_eV": -2.07}], "in_r²SCAN": {"bader_charge_without_and_with_the_hole_e": [0.28, -0.77], "species'_gain_of_bader_electrons_with_the_hole": 0.51, "correction_for_the_hole's_images_already_included_eV": -0.12}}, {"line": "Ru 3d5/2", "atom": "Ru4", "which_is": "surface Ru bonded to 4 H and 9 Ru, and to Si of the species", "atoms_like_it_with_itself": 2, "bond_lengths_ang": {"H": [1.66, 1.83, 1.85, 1.94], "Ru": "2.70 to 2.87", "species Si": [2.37]}, "height_over_the_clean_face's_outermost_heavy_atom_ang": 0.3, "binding_energy_eV": {"r²SCAN": 279.98, "RPBE": 279.97, "PBEsol": 279.92}, "shifts": [{"from": "the substrate's own line", "eV": {"r²SCAN": -0.01, "RPBE": -0.02, "PBEsol": -0.07}, "initial-state_part_in_r²SCAN_eV": -0.15, "final-state_part_in_r²SCAN_eV": 0.14}], "in_r²SCAN": {"bader_charge_without_and_with_the_hole_e": [0.02, -0.27], "correction_for_the_hole's_images_already_included_eV": 0.0}}, {"line": "Ru 3d5/2", "atom": "Ru5", "which_is": "surface Ru bonded to H and 12 Ru", "atoms_like_it_with_itself": 3, "bond_lengths_ang": {"H": [2.0], "Ru": "2.62 to 2.83"}, "height_over_the_clean_face's_outermost_heavy_atom_ang": -2.1, "binding_energy_eV": {"r²SCAN": 280.05, "RPBE": 280.05, "PBEsol": 280.04}, "shifts": [{"from": "the substrate's own line", "eV": {"r²SCAN": 0.05, "RPBE": 0.05, "PBEsol": 0.05}, "initial-state_part_in_r²SCAN_eV": 0.07, "final-state_part_in_r²SCAN_eV": -0.02}], "in_r²SCAN": {"bader_charge_without_and_with_the_hole_e": [0.04, -0.26], "correction_for_the_hole's_images_already_included_eV": 0.0}}, {"line": "Ru 3d5/2", "atom": "Ru6", "which_is": "surface Ru bonded to 3 H and 9 Ru, and to Si of the species", "atoms_like_it_with_itself": 1, "bond_lengths_ang": {"H": [1.86, 1.86, 1.93], "Ru": "2.67 to 2.75", "species Si": [2.86]}, "height_over_the_clean_face's_outermost_heavy_atom_ang": 0.1, "binding_energy_eV": {"r²SCAN": 279.77, "RPBE": 279.78, "PBEsol": 279.78}, "shifts": [{"from": "the substrate's own line", "eV": {"r²SCAN": -0.22, "RPBE": -0.21, "PBEsol": -0.21}, "initial-state_part_in_r²SCAN_eV": -0.13, "final-state_part_in_r²SCAN_eV": -0.09}], "in_r²SCAN": {"bader_charge_without_and_with_the_hole_e": [0.21, -0.09], "correction_for_the_hole's_images_already_included_eV": 0.0}}], "agreement_of_the_functionals": {"shifts_whose_sign_they_agree_on": 4, "shifts_whose_sign_they_disagree_on": 0, "other_shifts_within_0.1_eV_of_zero_in_one_or_more": 2, "their_mean_span": "0.08 eV, or 15% of the shifts' mean size"}, "clean_face's_top_atoms'_binding_energies_in_r²SCAN_eV": ["Ru bonded to 3 H and 9 Ru, 0.0 Å deep: 279.77", "Ru bonded to 12 Ru, 2.1 Å deep: 280.10"], "structure": {"about": "In Å, with z along the outward normal. The atoms with lines are numbered, and the rest of the species and the slab's nearest atoms follow.", "cell_ang": [[10.788, 0.0, 0.0], [-5.394, 9.343, 0.0], [0.0, 0.0, 21.0]], "atoms": ["Si1 0.00 0.00 0.00", "N2 0.00 -1.67 0.55", "C3 -1.19 -2.16 1.24", "Ru4 -1.39 0.34 -1.89", "Ru5 -1.35 -1.21 -4.25", "Ru6 0.00 -2.02 -2.03", "H -1.68 0.32 -0.25", "H 1.68 0.32 -0.26", "H 0.00 0.90 1.19", "C 1.20 -2.16 1.23", "H 1.23 -3.25 1.21", "H 1.21 -1.83 2.28", "H 2.11 -1.79 0.75", "H -1.21 -3.26 1.21", "H -1.20 -1.84 2.28", "H -2.10 -1.80 0.75", "Ru 1.40 0.34 -1.89", "H 2.85 -0.51 -1.15", "H -2.85 -0.52 -1.15", "H -1.38 2.02 -1.15", "H 1.44 -2.85 -1.17", "H -1.44 -2.84 -1.17", "H 0.00 -0.37 -3.04", "H 1.37 2.02 -1.15", "Ru -2.73 -2.02 -2.18", "Ru -2.70 -1.98 -6.37", "Ru 0.00 -1.98 -6.37", "Ru -1.35 0.35 -6.37", "Ru 0.00 -3.53 -4.23", "Ru -4.04 -1.21 -4.28", "Ru -2.70 -3.54 -4.27", "Ru -1.36 -4.34 -2.17", "Ru 1.36 -4.34 -2.18", "Ru -2.70 1.13 -4.27", "Ru -4.07 0.35 -2.19", "Ru 1.35 -1.21 -4.25", "Ru 0.00 1.15 -4.26", "Ru 2.73 -2.02 -2.18", "Ru -2.71 2.71 -2.18", "Ru 0.00 2.74 -2.16"]}, "run_times": ["the ground state of a slab in VASP, in PBEsol and then RPBE and then r²SCAN (93 atoms): 1,409 s on 16 vCPUs (AMD EPYC).", "a core hole of a slab in VASP, in PBEsol and then RPBE and then r²SCAN, 6 runs (93 atoms): 1,035 to 1,917 s each on 16 vCPUs (AMD EPYC, Intel Xeon)."]}